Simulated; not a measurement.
{"formula": "Y3PdCu2Al3", "space_group": "P-62m", "property": "optical response and colour of a metal", "method": {"name": "r²SCAN", "program": "dft", "known_error": "In our tests on 21 metals, its reflectance near 633 nm missed the measured one by 4 percentage points in the median, but by 19 to 28 in copper, TiN and AuAl₂, and in an earlier test by 38 in VN."}, "notes": ["The spectrum is that of independent particles, without local fields or spin–orbit coupling. The free electrons' damping isn't calculated, but taken as 0.1 eV. The transitions between bands are smeared by 0.1 eV, and their lifetimes, which would smooth peaks and dips, are left out.", "A reflectance is a flat surface's at normal incidence, and the colour is that of its mirror reflection in daylight. They and ε are means over polarisations. The film is free-standing and has that mean ε, and the sunlight is AM1.5G. The sphere is far smaller than the wavelength, and a value for a range is a mean over photon energy.", "r²SCAN puts the filled d bands of Cu too high, so any transitions from them begin too low, in a true metal by some tenths of an eV.", "The lowest plasmon is taken as the first energy at which ε₁ rises through zero with an ε₂ under 2, or under 5 if that zero is sharp. The strongest peak of energy loss can lie far higher. Over 8 eV ε₁ often grazes zero, so the plasmon can be many eV wide, and another zero could have counted. Its energy hasn't been tested against measurement."], "structure": {"cell": {"a": 7.02, "c": 4.097}, "sites": [["Y", "3f", 0.4179, 0, 0], ["Pd", "1a", 0, 0, 0], ["Cu", "2d", "1/3", "2/3", 0.5], ["Al", "3g", 0.7635, 0, 0.5]], "relaxed_in": "r²SCAN", "starting_structure": "a calculated one from the Open Quantum Materials Database"}, "values": {"unscreened_plasma_energy_of_free_electrons_eV": 4.02, "least_unscreened_plasma_energy_over_polarisations_eV": 3.69, "polarisation_of_plasmon_and_onset": "along c", "lowest_plasmon_eV": 14.02, "interband_onset_eV": null, "reflectance_percent": {"450 nm": 47, "550 nm": 47, "633 nm": 50, "650 nm": 51}, "permittivity_at_633_nm": {"ε1": -0.71, "ε2": 15}, "interband_ε2": {"0.5 eV": 59, "0.75 eV": 33, "1 eV": 27, "1.25 eV": 17, "1.5 eV": 14, "2 eV": 14, "3 eV": 12, "5 eV": 7.7}, "plasmonic_quality_−ε1/ε2_at_633_nm": 0.05, "colour_CIELAB": {"L*": 75, "a*": 0, "b*": 1, "C*": 1}, "sunlight_absorbed_by_an_opaque_piece_percent": 44, "daylight_through_a_10_nm_film_percent": 30, "width_of_hyperbolic_range_eV": 0.0, "absorption_of_a_small_sphere_in_water_um2_per_um3": {"400 to 700 nm": 18, "700 to 1350 nm": 7.8}, "mean_interband_ε2_from_800_to_2500_nm": 27}, "ground_state": {"method": "r²SCAN", "program": "dft", "energy_above_hull_meV_per_atom": 21, "magnetic_order": "none"}, "notes_on_the_results": {"notes": ["The free electrons' plasma energy is 4.02 eV (3.7 across c and 4.6 along c). The plasmon is given for light polarised along c, where the crystal conducts best. That polarisation's ε₁ first rises through zero at 1.48 eV, but with an ε₂ of 9.9 that is too damped to count as a plasmon. The lowest zero that is sharp, or has little loss, is the plasmon at 14.02 eV.", "For light polarised along c, the ε₂ of the transitions between bands is already over 1 at 0.3 eV, the lowest energy that is looked at, so no onset is given. A clear window, in which it stays under 1 just above the plasmon, is looked for only where the plasmon lies under 5 eV.", "At 633 nm, by axis, ε is −2.0 + 16i across c and 1.8 + 14i along c. Depending on the polarisation, it reflects 52% across c and 45% along c, a contrast of 7 points.", "Between 0.5 and 5 eV, a small sphere of it in water absorbs with its most prominent peak at 4.29 eV, where its cross-section for each volume is 72 μm² per μm³ and ε is −2.4 + 5.3i for the polarisation that absorbs most. The sphere's plasmon needs ε₁ near −3.5 and a small ε₂.", "From 2.53 eV to 3.49 eV, ε₁ is negative for one polarisation and positive for another, and that is the widest of several such stretches. But to count as hyperbolic it has to be larger in size than ε₂ in both, and no such range is 0.05 eV wide. Within that stretch it comes nearest at 3.28 eV, where ε is −3.8 + 12i across c and 4.3 + 13i along c."]}, "run_times": {"this_property": ["r²SCAN single point with independent-particle optics (9 atoms, 396 k-points, 122 bands, k·p interpolation between the k-points): 89 s on 4 vCPUs (AMD EPYC)."]}}